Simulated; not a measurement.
{"formula": "PtZnGa", "space_group": "P4_2/mmc", "property": "optical response and colour of a metal", "method": {"name": "r²SCAN", "program": "dft", "known_error": "In our tests on 21 metals, its reflectance near 633 nm missed the measured one by 4 percentage points in the median, but by 19 to 28 in copper, TiN and AuAl₂, and in an earlier test by 38 in VN."}, "notes": ["The spectrum is that of independent particles, without local fields or spin–orbit coupling. The free electrons' damping isn't calculated, but taken as 0.1 eV. The transitions between bands are smeared by 0.1 eV, and their lifetimes, which would smooth peaks and dips, are left out.", "A reflectance is a flat surface's at normal incidence, and the colour is that of its mirror reflection in daylight. They and ε are means over polarisations. The film is free-standing and has that mean ε, and the sunlight is AM1.5G. The sphere is far smaller than the wavelength, and a value for a range is a mean over photon energy.", "The lowest plasmon is taken as the first energy at which ε₁ rises through zero with an ε₂ under 2, or under 5 if that zero is sharp. The strongest peak of energy loss can lie far higher. Over 8 eV ε₁ often grazes zero, so the plasmon can be many eV wide, and another zero could have counted. Its energy hasn't been tested against measurement."], "structure": {"cell": {"a": 4.145, "c": 6.023}, "sites": [["Pt", "2c", 0, 0.5, 0], ["Zn", "2e", 0, 0, 0.25], ["Ga", "2f", 0.5, 0.5, 0.25]], "relaxed_in": "r²SCAN", "starting_structure": "a calculated one from the Alexandria database"}, "values": {"unscreened_plasma_energy_of_free_electrons_eV": 7.38, "polarisation_of_plasmon_and_onset": "none, as they are those of the mean ε", "lowest_plasmon_eV": 14.77, "interband_onset_eV": null, "reflectance_percent": {"450 nm": 63, "550 nm": 78, "633 nm": 80, "650 nm": 80}, "permittivity_at_633_nm": {"ε1": -18, "ε2": 12}, "interband_ε2": {"0.5 eV": 43, "0.75 eV": 48, "1 eV": 49, "1.25 eV": 33, "1.5 eV": 21, "2 eV": 11, "3 eV": 5.9, "5 eV": 4.7}, "plasmonic_quality_−ε1/ε2_at_633_nm": 1.6, "colour_CIELAB": {"L*": 91, "a*": -3, "b*": 12, "C*": 12}, "sunlight_absorbed_by_an_opaque_piece_percent": 22, "daylight_through_a_10_nm_film_percent": 33, "width_of_hyperbolic_range_eV": 0.0, "absorption_of_a_small_sphere_in_water_um2_per_um3": {"400 to 700 nm": 25, "700 to 1350 nm": 2.3}, "mean_interband_ε2_from_800_to_2500_nm": 40}, "ground_state": {"method": "r²SCAN", "program": "dft", "energy_above_hull_meV_per_atom": 32, "magnetic_order": "none"}, "notes_on_the_results": {"notes": ["The mean ε₁ first rises through zero at 7.69 eV, but with an ε₂ of 2.8 that is too damped to count as a plasmon. With such a loss a zero counts only if its width is under a fifth of its energy, and this one's width is 2.81 eV. The lowest zero that is sharp, or has little loss, is the plasmon at 14.77 eV.", "Up to 8 eV, the mean ε₂ of the transitions between bands has a local peak of 9.6 at 3.6 eV. It is already over 1 at 0.3 eV, the lowest energy that is looked at, so no onset is given. A clear window, in which it stays under 1 just above the plasmon, is looked for only where the plasmon lies under 5 eV.", "At 633 nm, by axis, ε is −17 + 14i across c and −22 + 7.3i along c. Depending on the polarisation, it reflects 76% across c and 88% along c, a contrast of 12 points.", "Between 0.5 and 5 eV, a small sphere of it in water absorbs with its most prominent peak at 2.91 eV, where its cross-section for each volume is 56 μm² per μm³ and ε is −3.9 + 4.7i. By 5 eV that cross-section has risen further, to 111. The sphere's plasmon needs ε₁ near −3.5 and a small ε₂.", "From 7.12 eV to 7.39 eV, ε₁ is negative for one polarisation and positive for another, and that is the widest of several such stretches. But to count as hyperbolic it has to be larger in size than ε₂ in both, and no such range is 0.05 eV wide. Within that stretch it comes nearest at 7.28 eV, where ε is 0.24 + 3.2i across c and −0.61 + 3.3i along c."]}, "run_times": {"this_property": ["r²SCAN single point with independent-particle optics (6 atoms, 576 k-points, 88 bands, k·p interpolation between the k-points): 62 s on 4 vCPUs (AMD EPYC)."]}}